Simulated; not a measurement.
{"formula": "Ru5PdGa6", "space_group": "Immm", "property": "electric field gradients and quadrupole couplings", "method": {"name": "r²SCAN", "program": "our DFT code", "known_error": "In our tests on 74 crystals, 83 quadrupole couplings of various elements lay typically 10% from the measured ones, and within 25% four times in five, though small ones can be far off."}, "notes": ["The gradients are for atoms at rest. Vzz is the tensor's principal value of largest size. A coupling is the size of eQVzz/h, for the isotope's tabulated quadrupole moment Q (Stone, IAEA, INDC(NDS)-0833, 2021). A site's number counts its element's sites in the structure's order.", "The gradient at Pd is what is left of large parts that cancel. In our repeats of gradients over 0.3 × 10²¹ V/m² that passed our other checks, our DFT code's and VASP's sizes differed by over a quarter at 3 of 36 sites of Pd and 12 of 55 of Pt."], "caution": "Some of these results are doubtful; see the notes after them.", "values": {"sites": {"Ru1": {"Vzz_1e21_V_per_m2": 6.47, "asymmetry": 0.12, "isotope": "101Ru", "quadrupole_coupling_size_MHz": 71.9, "highest_NQR_line_MHz": 21.5}, "Ru2": {"Vzz_1e21_V_per_m2": -3.05, "asymmetry": 0.11, "isotope": "101Ru", "quadrupole_coupling_size_MHz": 33.9, "highest_NQR_line_MHz": 10.2}, "Ru3": {"Vzz_1e21_V_per_m2": -0.98, "asymmetry": 0.71, "isotope": "101Ru", "quadrupole_coupling_size_MHz": 10.9, "highest_NQR_line_MHz": 3.04}, "Pd": {"Vzz_1e21_V_per_m2": 2.75, "asymmetry": 0.91, "isotope": "105Pd", "quadrupole_coupling_size_MHz": 43.9, "highest_NQR_line_MHz": 11.8}, "Ga1": {"Vzz_1e21_V_per_m2": 2.5, "asymmetry": 0.66, "Vzz_axis": "along a", "isotope": "69Ga", "quadrupole_coupling_size_MHz": 10.3, "highest_NQR_line_MHz": 5.53}, "Ga2": {"Vzz_1e21_V_per_m2": 2.68, "asymmetry": 0.11, "Vzz_axis": "along its bonds to Pd and Ru", "isotope": "69Ga", "quadrupole_coupling_size_MHz": 11.1, "highest_NQR_line_MHz": 5.54}}}, "structure": {"cell": {"a": 4.247, "b": 6.026, "c": 12.739}, "sites": [["Ru", "2a", 0, 0, 0], ["Ru", "4i", 0, 0, 0.3417], ["Ru", "4j", 0.5, 0, 0.1695], ["Pd", "2d", 0.5, 0, 0.5], ["Ga", "4h", 0, 0.2628, 0.5], ["Ga", "8l", 0, 0.2435, 0.1703]], "relaxed_in": "r²SCAN", "starting_structure": "a calculated one from the Alexandria database"}, "ground_state": {"method": "r²SCAN", "program": "our DFT code", "energy_above_hull_meV_per_atom": 1, "magnetic_order": "none"}, "notes_on_the_results": {"notes": ["By Löwdin's projections, Ga1's p orbital along the axis of Vzz holds 0.70 electrons, and the two across it 0.73 each on average; Ga2's p orbital along the axis of Vzz holds 0.70 electrons, and the two across it 0.72 each on average. These counts move charge from anions to cations, so they compare only between sites with like neighbours, and to about 0.03 electron. In our tests an imbalance of under 0.2 electron followed the gradient poorly.", "At Ru1, Ru2, Ru3 and Pd, a coarser mesh of k-points may change the gradient by up to a quarter, or by 0.04 × 10²¹ V/m² where it is small.", "Where the asymmetry is near 1, Vzz's sign and axis say little."]}, "run_times": {"this_property": ["Our DFT code, r²SCAN single point with electric field gradients (12 atoms, 1,125 k-points): 19 s on 16 vCPUs (AMD EPYC).", "Our DFT code, r²SCAN single point with electric field gradients (12 atoms, 540 k-points): 34 s on 4 vCPUs (AMD EPYC).", "Our DFT code, r²SCAN single point (12 atoms, 540 k-points): 54 s on 4 vCPUs (AMD EPYC).", "Together these used 11 vCPU-minutes."]}}